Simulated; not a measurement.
{"formula": "Ni3Al", "space_group": "Pm-3m", "property": "the elastic constants, and the bulk, shear and Young's moduli, in a hybrid", "method": {"name": "small strains in a hybrid, starting from the crystal as relaxed in B3LYP", "program": "dft", "run_in": "B3LYP", "in_general": "The crystal is strained slightly along each independent direction, in the hybrid that relaxed it and its own magnetic order. Each cell's atoms are relaxed on a coarse k-mesh, and r²SCAN's change of stress on a fine one corrects for that, except in a magnetic or correlated insulator, or where a strain nearly closes r²SCAN's gap. The moduli are Hill's means at 0 K. The DFT code relaxes the crystal and each strained cell's atoms, and gives the stresses. Our own scripts combine them and fit the constants."}, "caution": "Some of these results are doubtful; see the notes after them.", "structure": {"cell": {"a": 3.575}, "sites": [["Ni", "3c", 0, 0.5, 0.5], ["Al", "1a", 0, 0, 0]], "relaxed_in": "B3LYP", "starting_structure": "a calculated one from the Materials Project"}, "values": {"bulk_modulus_in_GPa": 168, "shear_modulus_in_GPa": 81, "Young's_modulus_in_GPa": 210}, "notes_on_the_results": {"notes": ["The DFT code strained the relaxed crystal in B3LYP. Its largest moment is 0.46 μB. Its stresses are corrected for a coarse k-mesh by runs of r²SCAN. r²SCAN has next to no gap there, so a second coarse mesh checks that correction. With unscreened exchange a metal's shear constants may be further off. HSE06 is poor for d metals. In a magnetic alloy or element, B3LYP has several states of the d orbitals, and one of lower symmetry may lie below this one. In our tests in HSE06 one did in four of eight such metals, by 0.04 to 0.21 eV per atom.", "Elastic constants in GPa (atoms relaxed under strains of about 2%): C₁₁ = 230, C₁₂ = 137, C₄₄ = 119.", "A polycrystal, by Hill's mean: bulk modulus 168 GPa, shear modulus 81.5 GPa, Young's modulus 210 GPa, Poisson's ratio 0.29.", "With 686 k-points on the coarse mesh in place of 500, the bulk and shear moduli are 168 and 80.1 GPa, and single strains' stiffnesses move by up to 5%.", "Held at B3LYP's lattice and not its own, and with its atoms relaxed, r²SCAN gives a bulk modulus of 167 GPa and a shear modulus of 90.1 GPa."], "on_the_method": {"caveats": ["The DFT code strained the relaxed crystal in B3LYP. Its largest moment is 0.46 μB. Its stresses are corrected for a coarse k-mesh by runs of r²SCAN.", "With 686 k-points on the coarse mesh in place of 500, the bulk and shear moduli are 168 and 80.1 GPa, and single strains' stiffnesses move by up to 5%.", "r²SCAN has next to no gap there, so a second coarse mesh checks that correction. With unscreened exchange a metal's shear constants may be further off. HSE06 is poor for d metals. In a magnetic alloy or element, B3LYP has several states of the d orbitals, and one of lower symmetry may lie below this one. In our tests in HSE06 one did in four of eight such metals, by 0.04 to 0.21 eV per atom."]}}, "run_times": {"this_calculation": ["r²SCAN relaxation in a fixed cell for the elastic constants, 3 runs (4 atoms, 21×21×21 k-mesh, spin-polarised, 1 step): 10 s to 3.3 min each on 16 vCPUs, summing to 4.7 min.", "B3LYP relaxation in a fixed cell for the elastic constants, 3 runs (4 atoms, 500 k-points, spin-polarised, 1 step): 55 s to 11 min each on 16 vCPUs, summing to 14 min.", "r²SCAN single point for the elastic constants, 12 runs (4 atoms, spin-polarised): from 10 s (500 k-points) to 89 s (21×21×21 k-mesh) on 4 vCPUs (Intel Xeon), summing to 8.7 min.", "r²SCAN single point for the elastic constants, 4 runs (4 atoms, 21×21×21 k-mesh, spin-polarised): 37 to 68 s each on 16 vCPUs, summing to 3.7 min.", "B3LYP single point for the elastic constants, 2 runs (4 atoms, 686 k-points, spin-polarised): 4.7 to 15 min each on 16 vCPUs (Intel Xeon).", "Together these used 12 vCPU-hours."]}}